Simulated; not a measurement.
{"formula": "Nb7S8", "space_group": "P3m1", "property": "relaxed structure and formation energy", "method": {"name": "r²SCAN", "program": "dft", "known_error": "On compounds other than oxides and halides in our tests, it missed measured formation enthalpies by 0.06 eV per atom and volumes by 1.6% on average. Its competing phases and elements may have used any of our builds. Put on one zero, their energies agreed within 0.13 meV per atom in nine of ten, but about one magnetic run in fifty ended in another state."}, "notes": ["A learned potential took the relaxation's first steps, and DFT finished it. No distortion of lower symmetry was looked for, except any that an order of spins or orbitals brings, so the crystal may be unstable against one.", "The hull is built from a list of measured and predicted phases of these elements, in the same method. Most of those were relaxed by a learned potential and then loosely by DFT, which in a few left the potential's cell as it was.", "In our tests the cohesive energies of 22 transition metals missed by 0.4 eV per atom on average, and a compound carries its elements' errors in proportion.", "The states at the Fermi level are averaged over about 0.1 eV.", "A label such as Nb1 counts that element's sites, in the structure's order.", "The formation energy is relative to bcc Nb and orthorhombic S₈.", "Our list of phases has no other structure of this formula, so none was compared.", "The relaxed crystal is itself among the listed phases, one from the Materials Project.", "This is the lowest state found from six collinear starts."], "caution": "Some of these results are doubtful; see the notes after them.", "values": {"formation_energy_eV_per_atom": -1.168, "energy_above_hull_meV_per_atom": 54, "cohesive_energy_eV_per_atom": 5.75, "band_gap_eV": 0.0, "states_at_fermi_level_per_eV_per_atom": 0.56, "unenhanced_sommerfeld_coefficient_mJ_per_K2_per_mol_of_atoms": 1.33, "density_g_per_cm3": 5.93, "volume_Å3_per_atom": 16.92, "magnetic_order": "none", "kind_of_order_is_decided_in_this_method": false, "dimensions_of_bonding": 3, "is_polar": true, "nearest_neighbours_Å": {"Nb–S": 2.48}, "neighbours": {"Nb1": "6 S (3 at 2.49 and 3 at 2.52 Å) and 6 Nb at 3.41 Å [NbS₆ octahedron, angles 82 to 97°]", "Nb2": "6 S (3 at 2.48 and 3 at 2.62 Å) and 4 Nb (2 at 2.84, 1 at 3.24 and 1 at 3.25 Å) [NbS₆ octahedron, angles 82 to 109°]", "Nb3": "6 S (1 at 2.50, 2 at 2.52 and 3 at 2.63 Å) and 6 Nb (2 at 2.86 and 4 at 3.24 to 3.41 Å) [NbS₆ octahedron, angles 82 to 110°]", "S1 and S2": "6 Nb at 2.48 to 2.63 Å", "S3 and S4": "5 Nb at 2.48 to 2.63 Å"}, "lowest_mixture_of_other_formulas": [{"formula": "Nb3S4", "space_group": "P6_3/m", "share_of_atoms": 0.876, "formation_energy_eV_per_atom": -1.303, "structure_is_from": "the Materials Project"}, {"formula": "Nb14S5", "space_group": "Pnma", "share_of_atoms": 0.124, "formation_energy_eV_per_atom": -0.649, "structure_is_from": "the Materials Project"}], "energy_above_that_mixture_meV_per_atom": 54}, "structure": {"cell": {"a": 6.782, "c": 6.372}, "sites": [["Nb", "1a", 0, 0, 0], ["Nb", "3d", 0.473, 0.527, 0.4922], ["Nb", "3d", 0.526, 0.474, 0.9913], ["S", "1b", "1/3", "2/3", 0.2005], ["S", "1c", "2/3", "1/3", 0.6973], ["S", "3d", 0.1636, 0.8364, 0.7522], ["S", "3d", 0.8376, 0.1624, 0.259]], "relaxed_in": "r²SCAN", "before_relaxation": {"source": "a calculated one from the Materials Project", "space_group": "P3m1", "cell": {"a": 6.738, "c": 6.463}, "sites": [["Nb", "1a", 0, 0, 0], ["Nb", "3d", 0.4794, 0.5206, 0.4979], ["Nb", "3d", 0.5204, 0.4796, 0.9954], ["S", "1b", "1/3", "2/3", 0.2152], ["S", "1c", "2/3", "1/3", 0.7141], ["S", "3d", 0.1612, 0.8388, 0.7479], ["S", "3d", 0.8364, 0.1636, 0.2585]]}}, "notes_on_the_results": {"notes": ["Through its 6 S, Nb1 shares edges with 6 Nb, and corners with 12 Nb (Nb–S–Nb 129 to 142°). Through its 6 S, Nb2 shares faces with 2 Nb, edges with 4 Nb, and corners with 12 Nb (Nb–S–Nb 129 to 142°). Through its 6 S, Nb3 shares faces with 2 Nb, edges with 6 Nb, and corners with 8 Nb (Nb–S–Nb 131 to 132°).", "The magnetic order is undecided, since the lowest states are too close to rank with confidence. One of them has a net moment of 0.4 μB per formula unit, and the values are for another."]}, "run_times": {"relaxation_and_ground_state": ["The learned potential PET-MAD, first guess at the structure, which DFT may not use (15 atoms): 12 s on 4 vCPUs (Intel Xeon).", "r²SCAN single point, 7 runs: from 8 s (15 atoms, 144 k-points, light settings) to 95 s (30 atoms, 72 k-points, spin-polarised, light settings) on 4 vCPUs, summing to 4.0 min.", "r²SCAN single point (30 atoms, 72 k-points, spin-polarised, light settings): 38 s on 16 vCPUs (Intel Xeon).", "r²SCAN single point (30 atoms, 72 k-points, spin-polarised, light settings): 6 s on one H100 GPU.", "r²SCAN relaxation (15 atoms, 180 k-points, spin-polarised, 7 steps): 5 s on one H100 GPU.", "r²SCAN relaxation (15 atoms, 180 k-points, spin-polarised, 7 steps): 49 s on 16 vCPUs (Intel Xeon).", "r²SCAN single point with band energies (15 atoms, 180 k-points, bands at 114 k-points): 26 s on 4 vCPUs (AMD EPYC 9R05).", "Together these used 42 vCPU-minutes and 12 s of an H100."]}}